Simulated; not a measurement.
{"formula": "SrZnB2O5", "space_group": "C2", "property": "dielectric response", "method": {"name": "r²SCAN perturbation theory, at 0 K", "program": "dft", "known_error": "In our tests against measurements, in r²SCAN, electronic permittivities of main-group and closed-shell compounds were typically 4% too high (65 crystals), and static ones under 20 were 4% off (85, mostly measured at room temperature)."}, "notes": ["The indices and the reflectance, at normal incidence, hold well below the gap and above the vibrations, and the polarisability is by Clausius and Mossotti's relation. A single permittivity is a mean over directions, and the single index and the reflectance follow from the mean electronic permittivity. The principal indices are listed lowest first, and the birefringence is their spread.", "Tensors have x along a and y in the plane of a and b, and a Born tensor is that of the atom at its site's listed position, with a row for each direction of the field. An element's sites are numbered in the structure's order.", "The listed frequencies are harmonic, at Γ and transverse, with each degenerate set given once. Stability away from Γ wasn't calculated.", "The static permittivity is for a cell that keeps its shape, so it leaves out any part from a piezoelectric strain.", "The remaining notes are on the crystal's structure and ground state.", "The gap in r²SCAN is typically 20 to 30% too narrow, by our tests."], "values": {"static_permittivity": 7.85, "electronic_permittivity": 2.88, "ionic_permittivity": 4.97, "refractive_index": 1.7, "principal_refractive_indices": [1.623, 1.726, 1.738], "birefringence": 0.115, "reflectance_below_the_gap": 0.067, "electronic_polarisability_Å3_per_formula_unit": 9.78, "static_permittivity_tensor": [[7.72, 0, -0.55], [0, 9.02, 0], [-0.55, 0, 6.81]], "electronic_permittivity_tensor": [[2.96, 0, -0.07], [0, 3.02, 0], [-0.07, 0, 2.65]], "born_charges_e": [{"site": "Sr", "mean": 2.48, "tensor": [[2.47, 0, -0.02], [0, 2.42, 0], [0.02, 0, 2.54]]}, {"site": "Zn", "mean": 2.04, "tensor": [[2.24, 0, 0.33], [0, 2.35, 0], [0.12, 0, 1.52]]}, {"site": "B", "mean": 2.06, "tensor": [[2.33, -0.12, -0.93], [-0.09, 2.71, -0.58], [-0.7, -0.33, 1.12]]}, {"site": "O1", "mean": -1.68, "tensor": [[-2.46, 0, 0.9], [0, -1.44, 0], [0.67, 0, -1.14]]}, {"site": "O2", "mean": -1.73, "tensor": [[-1.85, 0.42, 0.21], [0.45, -1.97, -0.26], [0.12, -0.16, -1.37]]}, {"site": "O3", "mean": -1.74, "tensor": [[-1.6, 0.06, 0.12], [0.11, -2.41, 0.32], [0.17, 0.21, -1.21]]}], "infrared_active_frequencies_cm-1": [105, 108, 148, 165, 179, 185, 217, 234, 272, 330, 407, 439, 467, 482, 629, 664, 715, 738, 835, 1001, 1158, 1282, 1349, 1364], "permittivity_that_each_adds": [0.03, 0.81, 1.06, 0.5, 0.42, 0.12, 0.3, 0.69, 0.07, 0.05, 0.1, 0.15, 0.01, 0.02, 0.08, 0.0, 0.09, 0.0, 0.0, 0.0, 0.22, 0.02, 0.03, 0.18], "other_optical_frequencies_cm-1": [], "highest_polar_longitudinal_frequency_cm-1": 1494}, "structure": {"cell": {"a": 6.214, "b": 9.062, "c": 3.816, "beta": 98.05}, "sites": [["Sr", "2a", 0, 0, 0], ["Zn", "2b", 0, 0.4157, 0.5], ["B", "4c", 0.1789, 0.7046, 0.3702], ["O", "2b", 0, 0.7716, 0.5], ["O", "4c", 0.1991, 0.2922, 0.8123], ["O", "4c", 0.226, 0.5591, 0.4235]], "relaxed_in": "r²SCAN", "starting_structure": "a calculated one, made by putting other elements into a structure from the Materials Project or the Crystallography Open Database and relaxing it with the learned potential PET-OMat"}, "ground_state": {"method": "r²SCAN", "program": "dft", "energy_above_hull_meV_per_atom": 23, "magnetic_order": "none"}, "notes_on_the_results": {"notes": ["Of the 4.97 that the ions add to the mean permittivity, 1.06 comes from the vibration at 148 cm⁻¹ (kinetic energy 50% O, 31% Sr and 12% B), 0.81 from that at 108 cm⁻¹ (60% Sr, 26% Zn and 12% O) and 0.69 from that at 234 cm⁻¹ (60% O and 28% Zn). The polar vibrations' mean frequency, weighted by what each adds and taken over inverse squares, is 168 cm⁻¹.", "The lowest optical vibration's kinetic energy is 61% Zn, 25% Sr and 12% O, and the highest one's 76% B and 24% O."]}, "run_times": {"this_property": ["r²SCAN DFPT Γ-point phonons, permittivity and Born charges with their ground state (9 atoms, 96 k-points, further k-points of its own for the field's response): 58 s on 4 vCPUs (Intel Xeon)."]}}